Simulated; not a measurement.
{"formula": "Sc11Nb3O24", "space_group": "P1", "property": "spin–orbit splittings at the band edges", "method": {"name": "r²SCAN with spin–orbit coupling", "program": "dft", "known_error": "In our tests on 11 semiconductors with no atom heavier than tellurium, r²SCAN's split-off energies were typically 5% under the measured ones (in Carrier and Wei, arXiv:cond-mat/0403409), while its gaps are usually too narrow, and its spin splittings have had only one test against measurement (Sakano et al., arXiv:1205.3005)."}, "notes": ["The bands, and so the gap, were made self-consistent with spin–orbit coupling, with no atom moved.", "Coordinates of k are in the reciprocal axes of the conventional cell.", "The remaining notes are on the crystal's structure and ground state.", "In a wide-gap oxide of Ti, V, Nb, Ta, Mo or W, the gap in r²SCAN is typically 0 to 15% below the measured edge of absorption, by our tests."], "values": {"r²SCAN_gap_without_the_coupling_eV": 3.73, "r²SCAN_gap_with_the_coupling_eV": 3.72, "valence_top_at": "Γ", "conduction_bottom_at": "zone-boundary point k = (0.5, 0, 0.5)", "valence_spin_splitting_meV": 0, "valence_spin_splitting_coefficient_α_eV_Å": "under 0.05", "conduction_spin_splitting_meV": 0, "conduction_spin_splitting_coefficient_α_eV_Å": "under 0.05"}, "structure": {"cell": {"a": 7.866, "b": 7.887, "c": 7.921, "alpha": 71.33, "beta": 72.25, "gamma": 72.31}, "sites": [["Sc", "1a", 0, 0, 0], ["Sc", "1a", 0.02, 0.7955, 0.6767], ["Sc", "1a", 0.1776, 0.3567, 0.8835], ["Sc", "1a", 0.2123, 0.1602, 0.5556], ["Sc", "1a", 0.3159, 0.971, 0.2177], ["Sc", "1a", 0.4994, 0.4954, 0.4864], ["Sc", "1a", 0.5347, 0.2833, 0.176], ["Sc", "1a", 0.6789, 0.8613, 0.3817], ["Sc", "1a", 0.7099, 0.6495, 0.0634], ["Sc", "1a", 0.8231, 0.4649, 0.7112], ["Sc", "1a", 0.8914, 0.1789, 0.3511], ["Nb", "1a", 0.0995, 0.5815, 0.2858], ["Nb", "1a", 0.3928, 0.6759, 0.8419], ["Nb", "1a", 0.6062, 0.0791, 0.7762], ["O", "1a", 0.0194, 0.2416, 0.7842], ["O", "1a", 0.0208, 0.3498, 0.4033], ["O", "1a", 0.0982, 0.1642, 0.1095], ["O", "1a", 0.1123, 0.9897, 0.4583], ["O", "1a", 0.1904, 0.8041, 0.1544], ["O", "1a", 0.2032, 0.8935, 0.7818], ["O", "1a", 0.2502, 0.5063, 0.0333], ["O", "1a", 0.2794, 0.5882, 0.6887], ["O", "1a", 0.3298, 0.4332, 0.3643], ["O", "1a", 0.3787, 0.2137, 0.6912], ["O", "1a", 0.4371, 0.0641, 0.3713], ["O", "1a", 0.4749, 0.1511, 0.0073], ["O", "1a", 0.52, 0.7443, 0.285], ["O", "1a", 0.5157, 0.8382, 0.8952], ["O", "1a", 0.588, 0.6626, 0.6169], ["O", "1a", 0.6056, 0.4887, 0.9466], ["O", "1a", 0.6918, 0.3027, 0.6441], ["O", "1a", 0.6911, 0.4024, 0.2686], ["O", "1a", 0.742, 0.9841, 0.5552], ["O", "1a", 0.7774, 0.0793, 0.1919], ["O", "1a", 0.8303, 0.9384, 0.8685], ["O", "1a", 0.8809, 0.7072, 0.1903], ["O", "1a", 0.9333, 0.5636, 0.8676], ["O", "1a", 0.9698, 0.6586, 0.5079]], "relaxed_in": "r²SCAN", "starting_structure": "a calculated one from the Materials Project"}, "ground_state": {"method": "r²SCAN", "program": "dft", "energy_above_hull_meV_per_atom": 8, "magnetic_order": "none"}, "notes_on_the_results": {"notes": ["Without the coupling, neither edge is a threefold level that lies clear of the other bands, so no split-off energy is given.", "Spins at the valence edge: the band's two branches lie within 1 meV of each other. Near Γ they have no splitting that is linear in k, or one with a coefficient under 0.05 eV Å.", "Spins at the conduction edge: the band's two branches lie within 1 meV of each other. Near the zone-boundary point k = (0.5, 0, 0.5) they have no splitting that is linear in k, or one with a coefficient under 0.05 eV Å."]}, "run_times": {"this_property": ["r²SCAN+SOC single point with band energies (38 atoms, 3×3×3 k-mesh, with a search for the band edges over many further k-points): 2.9 min on 16 vCPUs (AMD EPYC)."]}}